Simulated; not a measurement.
{"formula": "C8H18N3S3V", "space_group": "P2_1", "property": "band gap", "method": {"name": "HSE06, without phonons or spin–orbit coupling, but for the values that name the coupling", "program": "dft", "known_error": ""}, "notes": ["Coordinates of k are in the reciprocal axes of the conventional cell."], "values": {"band_gap_eV": 3.17, "gap_type": "indirect, but nearly direct", "valence_top_at": "zone-boundary point k = (0.5, 0, 0)", "conduction_bottom_at": "Γ", "least_direct_gap_eV": 3.18, "least_direct_gap_at": "zone-boundary point k = (0.5, 0, 0)", "band_gap_with_spin_orbit_eV": 3.17}, "structure": {"cell": {"a": 7.282, "b": 11.413, "c": 7.49, "beta": 90.72}, "sites": [["N", "2a", 0.0656, 0, 0.2085], ["N", "2a", 0.277, 0.4874, 0.1967], ["N", "2a", 0.3617, 0.4842, 0.3514], ["H", "2a", -0.0233, 0.7475, 0.7572], ["H", "2a", 0.0974, 0.086, 0.4571], ["H", "2a", 0.0426, 0.2187, 0.6835], ["H", "2a", 0.1198, 0.5225, 0.5832], ["H", "2a", 0.1873, 0.8824, 0.3928], ["H", "2a", 0.1763, 0.8336, 0.1666], ["H", "2a", 0.1386, 0.3398, 0.57], ["H", "2a", 0.159, 0.7318, 0.6088], ["H", "2a", 0.216, 0.1458, 0.1243], ["H", "2a", 0.3454, 0.0429, 0.2522], ["H", "2a", 0.3633, 0.9118, -0.0072], ["H", "2a", 0.4109, 0.0554, 0.9207], ["H", "2a", 0.3777, 0.3022, 0.3476], ["H", "2a", 0.3638, 0.666, 0.359], ["H", "2a", 0.4139, 0.1021, 0.6215], ["H", "2a", 0.4048, 0.8734, 0.6556], ["H", "2a", 0.4649, 0.3703, 0.5458], ["H", "2a", 0.432, 0.5963, 0.5626], ["V", "2a", 0.1394, 0.4931, 0.0167], ["C", "2a", 0.0097, 0.5721, 0.6454], ["C", "2a", 0.101, 0.8789, 0.2712], ["C", "2a", 0.074, 0.3121, 0.6939], ["C", "2a", 0.0839, 0.6873, 0.7142], ["C", "2a", 0.2399, 0.0526, 0.1472], ["C", "2a", 0.3044, 0.9991, 0.9751], ["C", "2a", 0.4566, 0.376, 0.4001], ["C", "2a", 0.4417, 0.5936, 0.417], ["S", "2a", 0.1143, -0.0093, 0.8145], ["S", "2a", 0.2377, 0.3279, 0.8791], ["S", "2a", 0.2419, 0.6648, 0.9027]], "relaxed_in": "r²SCAN+rVV10", "starting_structure": "a measured one from the Crystallography Open Database"}, "ground_state": {"method": "r²SCAN+rVV10", "program": "dft", "energy_above_hull_meV_per_atom": 168, "band_gap_eV": 2.07, "magnetic_order": "none"}, "notes_on_the_results": {"notes": ["Spin–orbit coupling doesn't change the gap in r²SCAN on this structure, and so is taken not to change HSE06's.", "The remaining notes are on the crystal's structure and ground state.", "Its volume ends 6% smaller than in the measured structure from which it began. The calculation leaves out thermal and zero-point expansion."]}, "run_times": {"this_property": ["HSE06 single point with band energies (66 atoms, 18 k-points, bands at 6 k-points): 61 s on 32 vCPUs (Intel Xeon).", "r²SCAN single point, 2 runs (66 atoms): 9 s (18 k-points) and 36 s (72 k-points) on 16 vCPUs.", "r²SCAN single point with band energies, 2 runs (66 atoms, 18 k-points): 22 s (bands at 28 k-points) and 63 s (bands at 69 k-points) on 16 vCPUs.", "r²SCAN+SOC single point with band energies (66 atoms, 18 k-points, with a search for the band edges over many further k-points): 98 s on 16 vCPUs (AMD EPYC).", "Together these used 93 vCPU-minutes.", "Of these, the runs added for a study of the band edges with spin–orbit coupling (methods run: r²SCAN, r²SCAN+SOC) used 61 vCPU-minutes.", "A calculation may also rest on runs that weren't added for it."]}}